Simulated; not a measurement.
{"formula": "Ge4SiSe6", "space_group": "Cc", "property": "orbital make-up of the electronic states", "method": {"name": "r²SCAN+rVV10, with Löwdin's projections of the states", "program": "our DFT code", "known_error": "In our tests on 61 crystals, our DFT code and VASP agreed within 0.05 eV on a centre and 1 point on a share nine times in ten, but another choice of orbitals often changes a share by 10 to 60% of itself, and typically moves a centre by 0.1 eV, or by 0.3 for an early metal's d and 0.7 for a metal's p."}, "notes": ["Our DFT code projects the states on free atoms' orbitals, made orthogonal by Löwdin's method, and our own script averages over energy, so counts and shares are approximate.", "A shell's centre is the mean energy of the middle 80% of its filled states, over all its element's atoms, and its marks are the means around their 10% and 90% points. Its count includes its share of the bonds, so a formally empty shell has one too.", "Energies are from the valence-band top, and states are counted down to −17 eV. A shell may have gaps between its marks, so its centre is a mean and needn't be a level. Weight in a distant band can pull a mark far out, and the centre too.", "The shares of the highest filled and the lowest empty state are means over any states that are degenerate with them. Those within 0.3 eV can differ, since a flatter band nearby can outweigh that state.", "The rest of the states lies in shells that aren't named, such as most elements' outer s, or in no orbital, as between the atoms.", "These states are calculated without spin–orbit coupling, which would split Se 4p.", "The remaining notes are on the crystal's structure and ground state.", "The gap in r²SCAN+rVV10 is typically 20 to 30% too narrow, by our tests."], "structure": {"cell": {"a": 16.217, "b": 6.899, "c": 13.115, "beta": 124.92}, "sites": [["Ge", "4a", 0, 0.0456, 0], ["Ge", "4a", 0.0143, 0.3965, 0.3014], ["Ge", "4a", 0.1684, 0.1619, 0.7972], ["Ge", "4a", 0.3213, 0.3081, 0.1776], ["Si", "4a", 0.2636, 0.2205, 0.5879], ["Se", "4a", 0.0209, 0.2237, 0.8371], ["Se", "4a", 0.1005, 0.2747, 0.5251], ["Se", "4a", 0.1345, 0.1673, 0.2084], ["Se", "4a", 0.3037, 0.4678, 0.5134], ["Se", "4a", 0.3041, 0.0499, 0.0241], ["Se", "4a", 0.3563, 0.1923, 0.796]], "relaxed_in": "r²SCAN+rVV10", "starting_structure": "a calculated one from the Alexandria database"}, "values": {"filled_shells": {"Ge 4s": {"electrons_per_atom": 1.9, "centre_eV": -6.97, "lower_mark_eV": -10.8, "upper_mark_eV": -1.2}, "Ge 4p": {"electrons_per_atom": 1.9, "centre_eV": null, "lower_mark_eV": null, "upper_mark_eV": -1.2}, "Si 3p": {"electrons_per_atom": 2.3, "centre_eV": null, "lower_mark_eV": null, "upper_mark_eV": -2.9}, "Se 4p": {"electrons_per_atom": 4.4, "centre_eV": -3.14, "lower_mark_eV": -7.0, "upper_mark_eV": -1.0}}, "shares_within_0.3_eV_of_the_valence_band_top_percent": {"Se 4p": 61, "Ge 4s": 19, "Ge 4p": 16, "Si 3p": 1, "the rest": 3}, "shares_within_0.3_eV_of_the_conduction_band_bottom_percent": {"Ge 4p": 63, "Se 4p": 17, "Si 3p": 3, "Ge 4s": 2, "the rest": 16}, "shares_of_the_highest_filled_state_percent": {"Se 4p": 64, "Ge 4s": 18, "Ge 4p": 14, "the rest": 3}, "shares_of_the_lowest_empty_state_percent": {"Ge 4p": 56, "Se 4p": 19, "Si 3p": 3, "Ge 4s": 3, "the rest": 19}}, "ground_state": {"method": "r²SCAN+rVV10", "program": "our DFT code", "energy_above_hull_meV_per_atom": 131, "magnetic_order": "none"}, "notes_on_the_results": {"notes": ["Part of Ge 4p lies far down, among the s bands, which pull its lower mark down to −11.7 eV, and can pull its centre too, which comes out at −3.78 eV, so neither is given as a value.", "Part of Si 3p lies far down, among the s bands, which pull its lower mark down to −14.0 eV, and can pull its centre too, which comes out at −6.80 eV, so neither is given as a value."]}, "run_times": {"this_property": ["Our DFT code, r²SCAN+rVV10 single point with density of states (22 atoms, 4×4×4 k-mesh, 9×9×9 k-mesh for the density of states): 5.3 min on 16 vCPUs (AMD EPYC)."]}}